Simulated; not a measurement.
{"fragment": "SiCl4", "formula": "SiCl4", "face": "Mo₃Si(110)", "about": "Part of a network of reactions for the thermal atomic layer deposition of Mo3Si on itself. The slab was cut from the crystal at rev-vdW-DF2's lattice (a = 4.891 Å), and is 6.7 Å thick, with its lowest 44% of atoms held and Si outermost. In rev-vdW-DF2 it had the lowest surface energy of 15 endings of 5 low-index faces that aren't polar, each in its smallest cell, at chemical potentials midway between those of the film's equilibria with its two neighbouring solids. In rev-vdW-DF2's tests of this slab with Cl, CO and an adatom, a finer k-mesh than the energies' moved an energy of adsorption by up to 0.008 eV (0.5%), a wider cell (where the site was the same) by 0.005 eV (0.3%), and more held layers by 0.05 eV (3.1%), where the percentages are of those energies' mean size.", "method": "Plane-wave PAW DFT. rev-vdW-DF2 made the structures and vibrations, from starts that learned potentials proposed, and r²SCAN+rVV10, optB88-vdW and RPBE are single points on those structures. optB88-vdW is close kin to rev-vdW-DF2, so their agreement shows little, and RPBE has no dispersion, so it binds large fragments too weakly. A star marks what is adsorbed. Each fragment is alone in its cell on a clean face, where a film that grows is crowded and rough. Energies are electronic, with no zero-point energy unless they say so. The slab is Mo48Si24, with its lowest 32 atoms held, in a cell of 1.35 nm² by 25 Å, with a dipole correction. Its k-mesh is 2×2 shifted for structures and 3×3 shifted for energies, which are extrapolated from a Gaussian smearing of 0.2 eV. Each energy had a search for lower electronic states. rev-vdW-DF2's also tested for a magnet, and the other methods have spin only where it found one. Free molecules and solids were relaxed in rev-vdW-DF2 too, in cells and meshes of their own, and each method has one cutoff for them and the slab. Atoms count as bonded within 1.22 times the sum of their covalent radii plus 0.1 Å, and hollows of different stacking aren't told apart. Wavenumbers are with the slab held still, so by the reduced mass the stretch of a bond to one of its atoms is too low, by up to about half where that atom is much the lighter.", "search": "The learned potential PET-MAD relaxed 112 starts, which were made by bringing the free molecule down onto the face, so a form that lies behind a barrier isn't among them. It then tried 96 changes to the lowest. Another learned potential relaxed 144 more starts. DFT relaxed 5 of the proposed structures.", "known_errors": ["Against 9 binding energies of H, O and small molecules on Ru, Rh and Ir, derived from measurements, the mean absolute error was 0.33 eV (29% of the mean size) in rev-vdW-DF2, 0.49 (43%) in r²SCAN+rVV10, 0.33 (29%) in optB88-vdW and 0.29 (25%) in RPBE. In rev-vdW-DF2, all of them were too strong. RPBE's error is mostly that of NH₃ and two alkanes, which it binds too weakly or not at all. In rev-vdW-DF2, 7 differences between them of over 0.2 eV (0.61 on average) were 25% off, and 100% had the right sign. So rev-vdW-DF2 missed our pass mark (0.2 eV and 25%, with differences under 50% off and 85% right in sign). Trends between faces are barely tested. No measured case had a halogen, a precursor or a large ligand, or was on Mo or a compound.", "A random 75 early fragments were searched again, about three times as hard and from another seed. In rev-vdW-DF2 that found a state over 0.1 eV lower (3% of a mean formation energy) in 6 of them, by at most 0.8 eV. The larger ones among them had had about 50 to 65 starts on PET-MAD, where later ones have 112."], "adsorption_energy_eV": {"reaction": "SiCl4(g) → SiCl4*", "rev-vdW-DF2": -0.43, "r²SCAN+rVV10": -0.47, "optB88-vdW": -0.54, "RPBE": 0.3, "range": "0.84 eV, 193% of their mean size (0.11 eV without RPBE)", "signs": "differ, but only by RPBE's"}, "formation_energy_eV": {"reaction": "4 HCl(g) + SiH4(g) → SiCl4* + 4 H2(g)", "rev-vdW-DF2": -3.59, "r²SCAN+rVV10": -3.8, "optB88-vdW": -3.8, "RPBE": -2.45, "range": "1.35 eV, 40% of their mean size (0.21 eV without RPBE)", "signs": "agree"}, "desorption": {"about": "Whole, by detailed balance with an ideal gas, assuming that every collision sticks with no barrier, on 15 sites a nm². It may react sooner. The adsorbate's atoms vibrate harmonically on a rigid slab, with imaginary modes and those under 50 cm⁻¹ raised to that, which understates the entropy of what is loosely bound.", "°C": [200, 300, 400], "rev-vdW-DF2_zero_point_change_on_adsorbing_eV": 0.02, "free_energy_of_adsorption_at_10_Pa_eV": {"rev-vdW-DF2": [0.74, 0.97, 1.2], "r²SCAN+rVV10": [0.7, 0.93, 1.16], "optB88-vdW": [0.63, 0.86, 1.09]}, "log10_rate_constant_per_s": {"rev-vdW-DF2": [11.7, 12.3, 12.7], "r²SCAN+rVV10": [11.3, 11.9, 12.4], "optB88-vdW": [10.5, 11.3, 11.9], "range": [1.2, 1.0, 0.8]}, "unbound_at_this_structure_or_too_weakly_bound_for_a_rate_in": ["RPBE"]}, "in_rev-vdW-DF2": {"bonded": "no bond to the slab", "bonds_to_the_slab_Å": "none, and the nearest contact is 3.26 Å", "own_bonds_Å": {"Cl1–Si2": 2.05, "Si2–Cl3": 2.04, "Si2–Cl4": 2.04, "Si2–Cl5": 2.03}, "bader_charge_e": -0.05, "bader_charges_e": {"Cl1": -0.74, "Si2": 2.86, "Cl3": -0.73, "Cl4": -0.73, "Cl5": -0.71}, "work_function_eV": {"clean": 4.7, "with_it": 4.5}, "largest_move_of_a_slab_atom_Å": 0.04, "wavenumbers_cm-1": "11 20 30 33 39 41 140 141 204 205 207 389 559 584 594", "poses_and_their_eV_above_it_on_the_structures_mesh": [["no bond to the slab", 0.0], ["no bond to the slab", 0.02]], "structure_Å": "Cl1 0.00 0.00 2.72; Si2 1.04 1.50 3.66; Cl3 3.00 1.39 3.12; Cl4 0.26 3.30 3.11; Cl5 0.86 1.25 5.67"}, "run_times": ["a search for a fragment's poses with the learned potential PET-MAD (77 atoms): 465 s on 16 vCPUs (AMD EPYC).", "relaxations with a learned potential, and not DFT (77 atoms): 10 s on one shared H100.", "rev-vdW-DF2 relaxation of a slab, 6 runs (72 to 77 atoms): 31 to 255 s each on 16 vCPUs (AMD EPYC).", "rev-vdW-DF2 single point on a slab, with a search for lower electronic states, 3 runs (72 to 77 atoms): 15 to 669 s each on 16 vCPUs (AMD EPYC, Intel Xeon).", "r²SCAN+rVV10 single point on a slab, with a search for lower electronic states, 2 runs (72 to 77 atoms): 108 to 220 s each on 16 vCPUs (AMD EPYC).", "optB88-vdW single point on a slab, with a search for lower electronic states, 2 runs (72 to 77 atoms): 43 to 84 s each on 16 vCPUs (AMD EPYC).", "RPBE single point on a slab, with a search for lower electronic states, 2 runs (72 to 77 atoms): 35 to 52 s each on 16 vCPUs (AMD EPYC).", "rev-vdW-DF2 force constants of an adsorbate by finite differences in the DFT code (77 atoms): 577 s on 16 vCPUs (AMD EPYC)."]}